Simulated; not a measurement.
{"formula": "Pt5AgSi", "space_group": "P4/mmm", "property": "plasma frequency and Fermi velocity", "method": {"name": "r²SCAN", "program": "The DFT code and BoltzTraP2 26.3.1", "known_error": "In our tests on 28 metals, its plasma frequencies missed the measured ones by 13% in the median and were mostly too high, most of all in the magnets Fe and FeSn, at 1.7 and 2.6 times the measured."}, "notes": ["BoltzTraP2 interpolated the bands from 2856 irreducible k-points. The sums over the Fermi surface are at 300 K, without spin–orbit coupling. The plasma frequency is Drude's, unscreened. All electrons are taken to have one mean free path λ, which isn't calculated. Correlations that make electrons heavier are left out."], "structure": {"cell": {"a": 3.925, "c": 7.103}, "sites": [["Pt", "1a", 0, 0, 0], ["Pt", "4i", 0, 0.5, 0.2958], ["Ag", "1c", 0.5, 0.5, 0], ["Si", "1b", 0, 0, 0.5]], "relaxed_in": "r²SCAN", "starting_structure": "a calculated one from the Materials Project"}, "values": {"plasma_frequency_eV": 5.92, "rms_fermi_velocity_1e5_m_per_s": 5.43, "resistivity_times_mean_free_path_1e-16_ohm_m2": 8.53, "lowest_plasma_frequency_eV": 5.75, "highest_plasma_frequency_eV": 6.01, "resistivity_times_mean_free_path_along_best_axis_1e-16_ohm_m2": 8.23, "resistivity_times_mean_free_path_along_worst_axis_1e-16_ohm_m2": 8.68}, "ground_state": {"method": "r²SCAN", "program": "dft", "energy_above_hull_meV_per_atom": 52, "magnetic_order": "none"}, "notes_on_the_results": {"notes": ["The plasma frequency is 6.01 eV in the ab plane and 5.75 along c, with a root mean square of 5.92.", "The resistivity times λ is 8.68 × 10⁻¹⁶ Ω m² in the ab plane and 8.23 along c, with a harmonic mean of 8.53."]}, "run_times": {"this_property": ["r²SCAN single point with band energies, 2 runs (7 atoms, 392 k-points): 19 s (bands at 75 k-points) and 22 s (bands at 192 k-points) on 4 vCPUs (AMD EPYC).", "r²SCAN single point with band energies, 9 runs (7 atoms, 392 k-points): from 7 s (bands at 450 k-points) to 16 s (bands at 952 k-points) on 16 vCPUs (AMD EPYC), summing to 96 s.", "BoltzTraP2, band interpolation and Boltzmann transport, 5 runs (7 atoms): from 9 s (5 bands, 75 irreducible k-points) to 90 s (6 bands, 2,856 irreducible k-points) on 4 vCPUs (AMD EPYC), summing to 2.5 min.", "Together these used 38 vCPU-minutes."]}}